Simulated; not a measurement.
{"formula": "SrHg2O2Cl2", "space_group": "P2_1/c", "property": "point defect", "of": {"defect": "F on O's site", "site": ["O", "4e", 0.3266, 0.0767, 0.9972]}, "method": {"name": "HSE06 supercell at one k-point, with the atoms held where r²SCAN left them after a search in PBEsol, and corrected for its size", "program": "VASP 6.6.1, with our DFT code for the band gap and the permittivities, and pydefect 0.10.1 for the correction"}, "notes": ["Only the nearest neighbours are listed, so longer bonds may be left out.", "The remaining notes are on the crystal's structure and ground state.", "The gap in r²SCAN is typically 20 to 30% too narrow, by our tests."], "caution": "Some of these results are doubtful; see the notes after them.", "values": {"host_band_gap_eV": 3.08, "stable_charges": [1, -1], "transition_levels": [{"charges": "+1/-1", "above_valence_band_eV": 2.18, "below_conduction_band_eV": 0.9}]}, "structure": {"cell": {"a": 8.297, "b": 7.103, "c": 11.597, "beta": 122.32}, "sites": [["Sr", "4e", 0.1523, 0.1236, 0.3752], ["Hg", "4e", 0.233, 0.5629, 0.6051], ["Hg", "4e", 0.397, 0.6696, 0.3658], ["O", "4e", 0.1522, 0.6827, 0.7288], ["O", "4e", 0.3266, 0.0767, 0.9972], ["Cl", "4e", 0.0924, 0.1777, 0.6273], ["Cl", "4e", 0.4572, 0.6024, 0.1137]], "relaxed_in": "r²SCAN", "starting_structure": "a calculated one from the Materials Project"}, "ground_state": {"method": "r²SCAN", "program": "our DFT code", "energy_above_hull_meV_per_atom": 0, "magnetic_order": "none"}, "notes_on_the_results": {"notes": ["Charges from +1 to −1 were calculated, in a supercell of 56 atoms whose images lie 10.9 Å apart. There, at one mean-value k-point, away from Γ, VASP relaxed 13 defect structures with PBEsol, and then, with r²SCAN, the best at each charge that the defect held. A relaxation stops, often at its first step in the second functional, once it is predicted to gain under 4 meV more in the first or 8 meV in the second, and that gain is counted. One that runs out of steps may have up to 50 meV left. The size correction (after Kumagai and Oba) uses a static permittivity of 9.7 to 10.9 by axis. Of two sites it is on the one that is lowest at a charge of +1, by 0.24 eV in PBEsol. Its other charges were started only there, and on another site its levels may differ.", "VASP then ran HSE06 on four of the defect's structures and on the perfect cell, with the atoms held. Those are the states that were stable in r²SCAN or might become so, and the hybrid hasn't tested any other charge. The valence-band top is the perfect cell's highest level, moved by r²SCAN's step from its k-point to the true top, and the gap of 3.1 eV is HSE06's by our DFT code. These values leave out spin–orbit coupling, which narrows the ground state's gap by 0.03 eV.", "As the Fermi level rises through the gap, the defect's charge goes from +1 to −1. (+1/−1) lies 2.18 eV above the valence-band top and 0.90 eV below the conduction-band bottom. It takes more than one electron at once (negative U), and there the charge 0 lies 0.60 eV higher.", "Counting from the valence-band top, the study from r²SCAN's energies, in the same gap, has (+1/−1) at 2.06 eV.", "At a charge of +1, it has 2 Hg at 2.17 to 2.65 Å and 1 Sr at 2.49 Å, where O had 2 Hg at 2.05 to 2.08 Å and 1 Sr at 2.54 Å, and one Hg atom has moved 0.8 Å away from the defect's site. At a charge of −1, it has 2 Sr at 2.44 to 2.50 Å, 2 Hg at 2.52 to 2.65 Å and 2 O at 2.62 to 2.92 Å, where O had 3 Hg at 2.05 to 2.58 Å and 1 Sr at 2.54 Å (of which 1 Hg is now 3.51 Å away), and lies 1.5 Å off the site.", "HSE06 often makes so wide a gap too narrow, by a few tenths of an eV or, in the widest, by over 2 eV, so levels may lie further from one edge or both than is given, and one just inside the true gap may be missed."], "on_the_method": {"known_error": "Twenty donors' levels were 0.13 eV from measured ones on average, but the eight deeper than 0.1 eV were 0.3 off and the worst 1.2."}}, "run_times": {"this_property": ["Our DFT code, r²SCAN single point (28 atoms, 18 k-points): 21 s on 4 vCPUs (Intel Xeon).", "Our DFT code, HSE06 single point with band energies (28 atoms, 18 k-points, bands at 1 k-point): 3.6 min on 32 vCPUs (Intel Xeon).", "Our DFT code, r²SCAN single point with band energies (28 atoms, 36 k-points, bands at 4 k-points): 13 s on 16 vCPUs (AMD EPYC).", "Our DFT code, r²SCAN DFPT Γ-point phonons, permittivity and Born charges with their ground state (28 atoms, 36 k-points, further k-points of its own for the field's response): 4.4 min on 16 vCPUs (Intel Xeon).", "pydefect, finite-size charge corrections, 20 runs: 2 to 4 s each on 4 vCPUs, summing to 51 s.", "Its runs, timed or not, include those on the perfect crystal, and the semilocal search for the defect's structures."]}}